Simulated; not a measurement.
{"formula": "C7H4N4O3Zn", "space_group": "P2_1/c", "property": "refractive index and optical absorption", "method": {"name": "r²SCAN+rVV10 by independent particles, moved to HSE06's gap, without excitons, local fields, phonons or spin–orbit coupling", "program": "dft", "known_error": "In our tests on 54 crystals with direct gaps over 1.2 eV, it missed the refractive index measured below the gap by 3% on average, while Abbe numbers were about a quarter too high, and absorption near the edge was often only half the measured."}, "notes": ["Local fields, which are strong in a molecule or a molecular ion, would lower the index most along its bonds, and can halve the birefringence, though they hardly changed a carbonate's.", "Coordinates of k are in the reciprocal axes of the conventional cell.", "The remaining notes are on the crystal's structure and ground state.", "The gap in r²SCAN+rVV10 is typically 20 to 30% too narrow, by our tests."], "structure": {"cell": {"a": 9.161, "b": 10.015, "c": 8.663, "beta": 110.17}, "sites": [["Zn", "4e", 0.1669, 0.1916, 0.3431], ["C", "4e", 0.0066, 0.058, 0.7353], ["C", "4e", 0.1159, 0.7076, 0.9395], ["C", "4e", 0.1845, 0.5838, 0.991], ["C", "4e", 0.2834, 0.6867, 0.6526], ["C", "4e", 0.3105, 0.5697, 0.1418], ["C", "4e", 0.3607, 0.1857, 0.1594], ["C", "4e", 0.486, 0.699, 0.3699], ["O", "4e", 0.2359, 0.1929, 0.0387], ["O", "4e", 0.3648, 0.1645, 0.304], ["O", "4e", 0.3784, 0.0327, 0.7067], ["N", "4e", 0.0063, 0.1894, 0.7036], ["N", "4e", 0.1052, 0.0104, 0.3778], ["N", "4e", 0.1653, 0.6746, 0.5166], ["N", "4e", 0.3531, 0.6958, 0.2183], ["H", "4e", 0.0873, 0.0119, 0.8444], ["H", "4e", 0.3344, 0.5983, 0.7231], ["H", "4e", 0.4775, 0.6182, 0.4509], ["H", "4e", 0.4866, 0.707, 0.9331]], "relaxed_in": "r²SCAN+rVV10", "starting_structure": "a measured one from the Crystallography Open Database"}, "values": {"refractive_index_at_long_wavelengths": 1.82, "electronic_permittivity": 3.3, "refractive_index_at_589_nm": 1.86, "refractive_index_at_589_nm_by_polarisation": {"at 30° from a": 1.59, "along b": 1.91, "at 50° from c": 2.06}, "birefringence_at_long_wavelengths": 0.414, "birefringence_at_589_nm": 0.463, "abbe_number": 24, "onset_of_direct_absorption_at_1_per_μm_eV": 4.64, "onset_above_band_gap_eV": 0.07, "onset_of_direct_absorption_at_10_per_μm_eV": 4.76, "direct_absorption_at_589_nm_per_μm": 0, "efficiency_of_an_ideal_solar_cell_0.5_μm_thick_by_direct_absorption_percent": 0.0}, "ground_state": {"method": "r²SCAN+rVV10", "program": "dft", "energy_above_hull_meV_per_atom": 140, "magnetic_order": "none"}, "notes_on_the_results": {"notes": ["Every transition is moved up by 0.81 eV, which makes the least direct gap 4.57 eV, as in HSE06. That is also its band gap.", "The transition across r²SCAN+rVV10's least direct gap, at the zone-boundary point k = (0.5, 0, 0), is forbidden or nearly so: its Kane energy 2|p|²/m is under 0.01 eV. The first transition at that point whose mean Kane energy is 1 eV or more lies 0.38 eV higher.", "Some polarisation reaches 1 per μm at 4.63 eV, and at 4.79 eV all of them do, a spread of 0.16 eV. The first polarisation lies along b and the last at 27° from a, 90° apart.", "Up to 12 eV, the mean ε₂, smoothed by 0.1 eV, has 5 peaks, of which the lowest in energy and the most prominent are 6.3 at 5.2 eV, 3.1 at 6.0 eV, 2.4 at 7.8 eV and 1.8 at 9.9 eV.", "The onsets share the error of HSE06's gap. In our tests on crystals other than halides to which it gave 4 to 6 eV, HSE06 missed 14 measured band gaps by 0.4 eV on average, nearly always too narrow, and 28 edges of absorption by as much, either way."]}, "run_times": {"this_property": ["HSE06 single point with band energies (76 atoms, 8 k-points, bands at 4 k-points): 51 s on 32 vCPUs (Intel Xeon).", "r²SCAN+rVV10 single point with independent-particle optics (76 atoms, 24 k-points, 346 bands, k·p interpolation between the k-points): 65 s on 16 vCPUs (AMD EPYC).", "r²SCAN+rVV10 single point with independent-particle optics (76 atoms, 24 k-points, 1 k-point for the optics, 114 empty bands): 49 s on 16 vCPUs (AMD EPYC).", "Together these used 58 vCPU-minutes."]}}